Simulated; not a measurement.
{"formula": "NaAlGe2O6", "space_group": "C2/c", "property": "refractive index and optical absorption", "method": {"name": "r²SCAN by independent particles, moved to HSE06's gap, without excitons, local fields, phonons or spin–orbit coupling", "program": "dft", "known_error": "In our tests on 54 crystals with direct gaps over 1.2 eV, it missed the refractive index measured below the gap by 3% on average, while Abbe numbers were about a quarter too high, and absorption near the edge was often only half the measured."}, "notes": ["The remaining notes are on the crystal's structure and ground state.", "The gap in r²SCAN is typically 20 to 30% too narrow, by our tests."], "structure": {"cell": {"a": 9.905, "b": 10.255, "c": 5.511, "beta": 111.97}, "sites": [["Na", "4e", 0, 0.107, 0.25], ["Al", "4e", 0, 0.7963, 0.25], ["Ge", "8f", 0.1879, 0.417, 0.1885], ["O", "8f", 0.0977, 0.2756, 0.0505], ["O", "8f", 0.1228, 0.0968, 0.6877], ["O", "8f", 0.142, 0.4542, 0.4606]], "relaxed_in": "r²SCAN", "starting_structure": "a calculated one from the Alexandria database"}, "values": {"refractive_index_at_long_wavelengths": 1.62, "electronic_permittivity": 2.64, "refractive_index_at_589_nm": 1.64, "refractive_index_at_589_nm_by_polarisation": {"along a": 1.64, "along b": 1.64, "perpendicular to the ab plane": 1.65}, "birefringence_at_long_wavelengths": 0.012, "birefringence_at_589_nm": 0.011, "abbe_number": 55, "onset_of_direct_absorption_at_1_per_μm_eV": 5.71, "onset_above_band_gap_eV": 0.21, "onset_of_direct_absorption_at_10_per_μm_eV": 6.51, "direct_absorption_at_589_nm_per_μm": 0, "efficiency_of_an_ideal_solar_cell_0.5_μm_thick_by_direct_absorption_percent": 0.0}, "ground_state": {"method": "r²SCAN", "program": "dft", "energy_above_hull_meV_per_atom": 27, "magnetic_order": "none"}, "notes_on_the_results": {"notes": ["Every transition is moved up by 1.20 eV, which makes the least direct gap 5.52 eV, as in HSE06. The band gap in HSE06 is 5.49 eV, and without phonons nothing is absorbed between the two.", "The transition across r²SCAN's least direct gap, at Γ, is forbidden or nearly so: its Kane energy 2|p|²/m is under 0.01 eV. The first transition at that point whose mean Kane energy is 1 eV or more lies 0.14 eV higher.", "Some polarisation reaches 1 per μm at 5.66 eV, and at 5.92 eV all of them do, a spread of 0.26 eV. The first polarisation lies at 5° from a and the last along b, 90° apart.", "Up to 13 eV, the mean ε₂, smoothed by 0.1 eV, has a peak of 1.6 at 8.3 eV.", "The onsets share the error of HSE06's gap. In our tests on crystals other than halides to which it gave 4 to 6 eV, HSE06 missed 14 measured band gaps by 0.4 eV on average, nearly always too narrow, and 28 edges of absorption by as much, either way.", "The remaining notes are on the crystal's structure and ground state.", "Another structure of this formula, one from our own calculations in space group C2/c too but with its atoms arranged differently, lies 27 meV per atom below the crystal."]}, "run_times": {"this_property": ["HSE06 single point with band energies (20 atoms, 24 k-points, bands at 4 k-points): 20 s on 16 vCPUs (Intel Xeon).", "r²SCAN single point with independent-particle optics (20 atoms, 75 k-points, 134 bands, k·p interpolation between the k-points): 2.1 min on 4 vCPUs (Intel Xeon).", "r²SCAN single point with independent-particle optics (20 atoms, 75 k-points, 1 k-point for the optics, 34 empty bands): 46 s on 4 vCPUs (Intel Xeon).", "Together these used 17 vCPU-minutes."]}}